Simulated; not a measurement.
{"step": "SiF2N(CH3)2* → SiFN(CH3)2* + F*", "face": "C54-TiSi₂(131)", "about": "Part of a network of reactions for the thermal atomic layer deposition of TiSi2 on itself. The slab was cut from the crystal at rev-vdW-DF2's lattice (a = 4.805, b = 8.267, c = 8.541 Å), and is 7.5 Å thick, with its lowest 50% of atoms held and Si and Ti outermost. In rev-vdW-DF2 its surface energy is 10% above that of the lowest face that was tried, (111), at chemical potentials midway between those of the film's equilibria with its two neighbouring solids. In rev-vdW-DF2's tests of this slab with Cl, CO and an adatom, a finer k-mesh than the energies' moved an energy of adsorption by up to 0.01 eV (0.8%), a wider cell (where the site was the same) by 0.008 eV (0.5%), and more held layers by 0.01 eV (0.7%), where the percentages are of those energies' mean size. By rev-vdW-DF2's static energies this ending would take up more Si even at the film's Si-poor limit, so a lone fragment here binds to a face that would probably be partly covered. The film is taken to be this form of the crystal, though it may grow in another, or be amorphous.", "method": "Plane-wave PAW DFT in our DFT code. rev-vdW-DF2 made the structures and vibrations, from starts that learned potentials proposed, and r²SCAN+rVV10, optB88-vdW and RPBE are single points on those structures. optB88-vdW is close kin to rev-vdW-DF2, so their agreement shows little, and RPBE has no dispersion, so it binds large fragments too weakly. A star marks what is adsorbed. Each fragment is alone in its cell on a clean face, where a film that grows is crowded and rough. Energies are electronic, with no zero-point energy unless they say so. The slab is Ti24Si48, with its lowest 36 atoms held, in a cell of 1.11 nm² by 25 Å, with a dipole correction. Its k-mesh is 2×2 shifted for structures and 3×3 shifted for energies, which are extrapolated from a Gaussian smearing of 0.2 eV. Each energy had a search for lower electronic states. rev-vdW-DF2's also tested for a magnet, and the other methods have spin only where it found one. Wavenumbers are with the slab held still, so by the reduced mass the stretch of a bond to one of its atoms is too low, by up to about half where that atom is much the lighter. Reactants and products are each at their lowest found, and apart, from runs that aren't among those timed here. Atoms count as bonded within 1.22 times the sum of their covalent radii plus 0.1 Å, and hollows of different stacking aren't told apart.", "search": "The learned potential PET-MAD began 18 scans and 40 guesses with the bonds half made, and refined the lowest, which it also tried at 24 other places. Another learned potential climbed from 32 copies of the lowest tops. DFT tried 2 of the lowest paths, and a lower one may exist. Moves between sites and conformers are taken to be faster than the step. One calculator jumped between all these structures, which is the likely cause of any warning on its trajectory's energy.", "known_errors": ["Against 15 barriers of small molecules on Ru, Rh, Ir and NiAl, derived from measurements (three are those of functionals that match molecular beams, one of them RPBE), the mean absolute error was 0.41 eV (46% of the mean size) in rev-vdW-DF2, 0.50 (55%) in r²SCAN+rVV10, 0.35 (39%) in optB88-vdW and 0.16 (18%) in RPBE. On average rev-vdW-DF2 put the 7 from the gas 0.56 eV (77%) too low, the 5 splittings on the surface 0.29 eV (31%) too low and the 3 recombinations 0.28 eV (22%) too high. In rev-vdW-DF2, 29 differences between them of over 0.2 eV (0.87 on average) were 58% off, and 86% had the right sign. So rev-vdW-DF2 missed our pass mark (0.2 eV and 25%, with differences under 50% off and 85% right in sign). RPBE met it. Trends between faces are barely tested. No measured case had a halogen, a precursor or a large ligand, or was on Mo or a silicide.", "A random 162 steps were searched again on PET-MAD alone, about three times as hard and from another seed. In rev-vdW-DF2 its top was over 0.1 eV lower (about 14% of a typical barrier) in 24, and that much higher in 11. Only 10 of the lower ones were converged saddles that lead to the products, and those were at most 0.5 eV lower.", "As a test of the program alone, VASP made r²SCAN+rVV10 single points on the same structures for 1099 steps of smaller fragments without spin. Its barriers differed from our DFT code's by a mean 0.004 eV (0.6% of their mean size), and by at most 0.03."], "outcome": "The top is a saddle that was converged on DFT's forces, with a negative curvature along its mode. DFT relaxations from its two sides gave the structures before and after it. Those could stop at 0.05 eV/Å, so either may be a shelf and no true minimum.", "top_above_the_reactants_eV": {"rev-vdW-DF2": 0.07, "r²SCAN+rVV10": 0.12, "optB88-vdW": 0.06, "RPBE": 0.04, "range": "0.08 eV, of values near zero (0.06 eV without RPBE)"}, "reaction_energy_eV": {"rev-vdW-DF2": -0.44, "r²SCAN+rVV10": -0.37, "optB88-vdW": -0.44, "RPBE": -0.53, "range": "0.16 eV, 36% of their mean size (0.07 eV without RPBE)", "signs": "agree"}, "rates": {"about": "By transition-state theory, at kT/h over the highest in free energy of the top and the two sides, with no tunnelling, diffusion or count of equivalent paths. Where two fragments meet, a constant is per site, and is to be multiplied by both coverages. The adsorbate's atoms vibrate harmonically on a rigid slab, with imaginary modes and those under 50 cm⁻¹ raised to that, which understates the entropy of what is loosely bound.", "°C": [200, 300, 400], "forward": {"rev-vdW-DF2_zero_point_change_to_the_top_eV": -0.02, "rev-vdW-DF2_prefactor_over_the_top_at_300_°C_per_s": "5.8e+12", "log10_rate_constant_per_s": {"rev-vdW-DF2": [12.2, 12.4, 12.4], "r²SCAN+rVV10": [11.7, 11.9, 12.0], "optB88-vdW": [12.3, 12.4, 12.5], "RPBE": [12.5, 12.5, 12.6], "range": [0.8, 0.6, 0.6], "range_without_RPBE": [0.6, 0.5, 0.5]}}, "backward": {"rev-vdW-DF2_zero_point_change_to_the_top_eV": 0.0, "rev-vdW-DF2_prefactor_over_the_top_at_300_°C_per_s": "2.2e+12", "log10_rate_constant_per_s": {"rev-vdW-DF2": [6.9, 7.8, 8.5], "r²SCAN+rVV10": [7.1, 8.0, 8.6], "optB88-vdW": [7.0, 7.9, 8.6], "RPBE": [6.2, 7.3, 8.0], "range": [0.9, 0.7, 0.6], "range_without_RPBE": [0.2, 0.2, 0.1]}}}, "in_rev-vdW-DF2": {"apart": {"SiF2N(CH3)2*": "N to 1 Ti; Si to 3 Si and 2 Ti; F to 1 Ti", "SiFN(CH3)2*": "N to 1 Ti; Si to 3 Si and 2 Ti; F to 1 Ti", "F*": "F to 1 Ti"}, "along_the_path": {"before": {"eV_against_the_top_on_the_structures_mesh": -0.07, "parting_Si10–F11_Å": 1.8, "bonded": "N to 1 Ti; Si to 3 Si and 2 Ti; F to 1 Ti"}, "top": {"eV_against_the_top_on_the_structures_mesh": 0.0, "parting_Si10–F11_Å": 2.17, "bonded": "N to 1 Ti; Si to 3 Si and 2 Ti; F to 1 Ti"}, "after": {"eV_against_the_top_on_the_structures_mesh": -0.22, "parting_Si10–F11_Å": 3.15, "bonded": "N to 1 Ti; Si to 3 Si and 2 Ti; F to 1 Ti"}}, "at_the_top": {"bonds_to_the_slab_Å": {"N5–Ti(s)": [2.24], "Si10–Si(s)": [2.4, 2.57, 2.61], "Si10–Ti(s)": [2.82, 2.9], "F11–Ti(s)": [1.93]}, "own_bonds_Å": {"C1–N5": 1.48, "N5–C6": 1.49, "N5–Si10": 1.84, "Si10–F11": 2.17, "Si10–F12": 1.63}, "bader_charge_e": -0.61, "bader_charges_e": {"C1": 0.29, "N5": -1.39, "C6": 0.28, "Si10": 1.69, "F11": -0.74, "F12": -0.86}, "work_function_eV": {"clean": 4.38, "with_it": 4.36}, "d_band_centre_of_the_bonded_atoms_when_clean_eV": 0.95, "largest_move_of_a_slab_atom_Å": 0.21, "wavenumbers_cm-1": "153i 83 100 119 148 164 169 197 219 220 254 270 323 386 451 494 549 768 883 1008 1074 1090 1137 1204 1386 1412 1420 1433 1437 1451 2913 2915 2975 2981 3010 3012", "structure_Å": "C1 0.00 0.00 2.73; H2 -0.54 -0.19 3.68; H3 -0.09 -0.89 2.09; H4 1.07 0.17 2.96; N5 -0.56 1.19 2.05; C6 -0.44 2.36 2.96; H7 -0.91 3.25 2.52; H8 0.63 2.57 3.15; H9 -0.93 2.16 3.93; Si10 -2.23 1.02 1.28; F11 -2.81 -0.96 1.94; F12 -3.17 1.46 2.54; Ti(s) 0.29 1.78 0.07; Si(s) -1.14 -0.21 -0.71; Si(s) -4.04 1.00 -0.60; Si(s) -2.28 2.99 -0.10; Ti(s) -3.26 -1.33 0.10"}}, "run_times": ["a search for a fragment's poses with the learned potential PET-MAD (84 atoms): 766 s on 16 vCPUs (Intel Xeon).", "a search for a step's saddles with the learned potential PET-MAD (84 atoms): 806 s on 16 vCPUs (Intel Xeon).", "rev-vdW-DF2 search for a saddle and its ends in our DFT code, with the learned potential PET-MAD choosing the steps (84 atoms): 282 s on 16 vCPUs (AMD EPYC).", "rev-vdW-DF2 relaxation of a slab in our DFT code (72 atoms): 31 s on 16 vCPUs (AMD EPYC).", "rev-vdW-DF2 single point on a slab in our DFT code, with a search for lower electronic states, 3 runs (72 to 84 atoms): 14 to 344 s each on 16 vCPUs (AMD EPYC, Intel Xeon).", "r²SCAN+rVV10 single point on a slab in our DFT code, with a search for lower electronic states, 2 runs (72 to 84 atoms): 104 to 211 s each on 16 vCPUs (AMD EPYC, Intel Xeon).", "optB88-vdW single point on a slab in our DFT code, with a search for lower electronic states, 2 runs (72 to 84 atoms): 31 to 109 s each on 16 vCPUs (AMD EPYC, Intel Xeon).", "RPBE single point on a slab in our DFT code, with a search for lower electronic states, 2 runs (72 to 84 atoms): 40 to 48 s each on 16 vCPUs (Intel Xeon).", "searches for saddles and their ends with a learned potential, and not DFT (84 atoms): 29 s on one shared H100.", "rev-vdW-DF2 force constants of an adsorbate by finite differences in our DFT code, 2 runs (84 atoms): 755 to 833 s each on 16 vCPUs (AMD EPYC, Intel Xeon)."]}